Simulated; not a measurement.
{"reaction": "[Zn(H₂O)₆]²⁺ + SO₃²⁻ ⇌ [Zn(SO₃)(H₂O)₅] + H₂O", "what": "Binding of SO₃²⁻, to give Zn(II) with 1 × sulfite, at a net charge of 0", "ligand": {"name": "sulfite", "as_a_neutral_molecule": "H₂SO₃", "SMILES_without_its_movable_protons,_and_with_its_donors_numbered": "[O-:1][S:4]([O-:2])=[O:3]"}, "about": "An equilibrium in water at 25 °C and infinite dilution, of the sort that decides what wet etches, cleans and polishes dissolve and keep in solution. A complex here has one central atom, and is given in its lowest form found, with whatever number of bound waters that has. Ions and ligands are crossed to fill series, so many of these species would really precipitate, polymerise or react further, or form too slowly to be seen, and none of that is considered.", "series": ["Binding of SO₃²⁻, to give M(II) with 1 × sulfite, at a net charge of 0", "Binding of L, with a charge of −2, to give Zn(II) with 1 × L, at a net charge of 0", "Binding of SO₃²⁻, to give Zn(II) with n × sulfite, at a net charge of +2 − 2n"], "method": {"solvent": "There are two models of the water, both inside a continuum. The fuller one gives each solute 12 explicit outer waters, beyond any that are bound to its centre. The other has no outer waters. The continuum has no hydrogen bonds, and hydrates small or highly charged ions too weakly, so without outer waters a reaction that neutralises charge is often too favourable by many powers of ten.", "structures": "The learned potential OrbMol-v2, with a cheap continuum and corrections from DFT, searched the number of bound waters, the donors, the protons' places, the shape and the conformation. The lowest forms were then relaxed in B3LYP-D4 by PySCF, in C-PCM water with SMD's radii, with def2-SVP on H to F, def2-TZVP on heavier atoms (less the main groups' f functions), and diffuse functions on N, chalcogens and halogens. They were ranked by their free energy in ωB97M-V, the main method, less 8 kJ/mol for each bound water, which is our estimate of its gain from outer waters. The lowest was given outer waters, as were any close second and any likely form with one or two more bound waters, which may last only among outer ones. The lowest of those was then taken, by that method and the potential's vibrations, or by DFT's own where those were in doubt. It's used in every method. The model with no outer waters uses the form from which that cluster was begun, which needn't be its own lowest. Except under its clusters, a species is described below as it is with no outer waters.", "outer_waters": "The learned potential searched about 250 arrangements of the outer waters on that form, and B3LYP-D4 relaxed the whole of the likeliest cluster in which the solute keeps its protons and ligands. Its vibrations are from one-sided differences of DFT's forces, less the potential's estimate of their anharmonic error. A solute X has the chemical potential of X(H₂O)₁₂, less that of (H₂O)₁₂ at a twelfth of the liquid's concentration. One minimum so stands for the liquid's many arrangements. Bound waters may come off as it relaxes, which leaves more than 12 outer ones, and those further ones are subtracted at water's own chemical potential. The solute's conformation isn't searched again among the waters, so it may keep an inner hydrogen bond that they would really open. A free ligand, or an ion with only water's ligands, usually has the mean of two or three independent searches. Any CCSD(T) value with outer waters is ωB97M-V's, plus what CCSD(T) changes in the reaction without them, in which each proton is for this counted as H₃O⁺ less H₂O. There is none if a species has another form among the waters.", "free_energies": "All methods share the terms for nuclear motion: a rigid rotor with B3LYP-D4's unscaled harmonic vibrations, from differences of its forces, with Grimme's free-rotor entropy for modes under about 100 cm⁻¹. Small imaginary wavenumbers, which waters' nearly free turns often give, count as real. The terms include the spin's multiplicity and the symmetry number, which for a complex and its clusters is that of its donors on the nearest ideal polyhedron, halved if it's chiral and its ligand isn't. A linear complex has the whole molecule's, if that is larger. Other forms, conformers and orbital degeneracy aren't counted. Solutes are at 1 mol/L, and water is the pure liquid.", "energies": "Final energies are single points by PySCF, in the def2-TZVPD basis with density fitting, in SMD's continuum of water at 25 °C, with SMD18's radii for Br and I and at least 2 Å for each metal. Elements past Kr have def2's scalar-relativistic core potentials, and there is no other relativity, no spin–orbit coupling and no counterpoise correction. The second continuum is C-PCM, with 1.2 times the van der Waals radii (1.32 Å for H, and at least 2.4 Å for metals) and no surface tensions. The values in a vacuum are on the same structures. There most ions with two or more negative charges don't bind their last electrons, which only the basis holds in. CCSD(T) is a composite estimate of its basis limit in a vacuum, with ωB97M-V's solvation energy added: Hartree–Fock in quadruple zeta, MP2's correlation extrapolated from triple and quadruple zeta (both by PySCF), and Psi4's DLPNO-CCSD(T) less its local MP2 in triple zeta, with its normal cut-offs, but for a tight one on pairs and looser ones on triples. The bases are jun-cc-pV(n+d)Z for H, B to F and Al to Cl, cc-pwCVnZ for the d block, and aug-cc-pwCVnZ less its highest diffuse shell for the heavier p block, with core potentials from Cu on. The d block's outer cores and the heavier p block's d shells are correlated, and other cores are frozen. On 14 small reactions of ours, the local approximation was 0.014 eV (0.6% of their mean size) from canonical CCSD(T) on average, and at most 0.04 eV (3%), and bound every complex a little too weakly.", "water": "With outer waters, a water molecule's chemical potential is the step from (H₂O)₁₂ to (H₂O)₁₃, by the means of about 16 searches of each. Without them, it's that of one molecule in the continuum, at 55.34 mol/L.", "properties": "Charges, spins and Wiberg's bond orders are of ωB97M-V's orbitals in SMD, in intrinsic atomic orbitals that are built on the free atoms' Hartree–Fock orbitals. The frontier levels are that calculation's too, where the lowest empty one is often a diffuse state, and the dipole is about the centre of mass.", "tests": "Of 464 species that were searched again with twice the starts, 13 came out over 14 kJ/mol lower with outer waters, which is 2.5 powers of ten in a constant, and 13 as much higher. The largest fall was 25 kJ/mol. Of 925 searches of outer waters on ions that had several, 1 ended over 25 kJ/mol above their middle one, or the lower of two. Such a stray is left out, but wouldn't be noticed in a complex with a ligand, which nearly always has only one. In 189 reactions with no outer waters, ωB97M-V/def2-QZVPPD was 2.9 kJ/mol from the main method on average (4.2% of their free energies' mean size). In 189 reactions with no outer waters, ωB97M-V by Psi4 was 0.9 kJ/mol from the main method on average (1.3% of their free energies' mean size).", "runs": "The runs below include those on rival forms, whose warnings needn't apply to the forms that are used."}, "results": [{"model": "with 12 outer waters", "equation": "[Zn(H₂O)₆]²⁺ + SO₃²⁻ ⇌ [Zn(SO₃)(H₂O)₅] + H₂O", "known_error": "Against 553 binding constants that were measured, or follow from measured constants, ωB97M-V's values with 12 outer waters were 2.5 powers of ten off on average (50% of their mean size), with a mean error of +1.8. The other methods' average misses were: PBE0-D3(BJ) 3.3, r²SCAN-D4 2.9, CCSD(T) 2.5 (on 131). Between like-charged cases that differ only in the ion or the ligand, the 2741 changes were off by 67% of their measured mean size, and 92% of the 1754 of a power of ten or more had the right sign. Within one oxidation state, the 2708 changes were off by 67% of their measured mean size, and 92% of the 1736 of a power of ten or more had the right sign. The check of ωB97M-V, whose marks were 2 powers of ten, 50% and 85%, was missed. For the 172 with a ligand that we class, like this one, as binding by two donors, the mean error was +2.3, with a standard deviation of 1.8. For the 77 with this case's charges, the mean error was +2.1, with a standard deviation of 2.1. For the 45 with this ion, the mean error was +2.7, with a standard deviation of 2.1. Too few have this ligand to give an error for those.", "scatter": "Independent searches of one solute's outer waters scatter by about 6 kJ/mol, which here is a standard deviation of about 1.3 in the value.", "log₁₀ K of binding": {"ωB97M-V": 5.9, "PBE0-D3(BJ)": 6.8, "r²SCAN-D4": 6.0, "CCSD(T)": 5.9}, "agreement": "The 4 methods agree in sign, and span 0.9, or 15% of ωB97M-V's value. They share the structures and the model of the water, whose errors aren't in that spread."}, {"model": "with no outer waters", "equation": "[Zn(H₂O)₆]²⁺ + SO₃²⁻ ⇌ [Zn(SO₃)(H₂O)₅] + H₂O", "known_error": "Against 553 binding constants that were measured, or follow from measured constants, ωB97M-V's values with no outer waters were 9.3 powers of ten off on average (185% of their mean size), with a mean error of +9.3. The other methods' average misses were: PBE0-D3(BJ) 10.0, r²SCAN-D4 10.1, LC-ωPBE-D3(BJ) 10.4, CCSD(T) 9.1 (on 188). Between like-charged cases that differ only in the ion or the ligand, the 2741 changes were off by 121% of their measured mean size, and 93% of the 1754 of a power of ten or more had the right sign. Within one oxidation state, the 2708 changes were off by 120% of their measured mean size, and 93% of the 1736 of a power of ten or more had the right sign. The check of ωB97M-V, whose marks were 2 powers of ten, 50% and 85%, was missed. For the 172 with a ligand that we class, like this one, as binding by two donors, the mean error was +9.8, with a standard deviation of 4.6. For the 77 with this case's charges, the mean error was +10.2, with a standard deviation of 3.4. For the 45 with this ion, the mean error was +8.0, with a standard deviation of 5.3. Too few have this ligand to give an error for those.", "log₁₀ K of binding": {"ωB97M-V": 15.1, "PBE0-D3(BJ)": 16.1, "r²SCAN-D4": 16.8, "LC-ωPBE-D3(BJ)": 15.3, "CCSD(T)": 15.1}, "agreement": "The 5 methods agree in sign, and span 1.7, or 11% of ωB97M-V's value. They share the structures and the model of the water, whose errors aren't in that spread.", "in_another_continuum": {"ωB97M-V in C-PCM": 21.7}}], "free_energy's_parts_kJ_per_mol": {"ωB97M-V energy in a vacuum": -1738.2, "ωB97M-V SMD solvation": 1627.9, "B3LYP-D4 nuclear motion, with spin and symmetry": 24.2, "total with no outer waters": -86.1, "ωB97M-V change to the model with outer waters": 52.5, "total with 12 outer waters": -33.5}, "species": [{"species": "[Zn(H₂O)₆]²⁺", "spin": "singlet", "coordination_number": 6, "shape": "octahedral", "bonds_to_the_centre": [{"donor": "H₂O", "B3LYP-D4_lengths_Å": [2.12, 2.12, 2.121, 2.125, 2.128, 2.128], "ωB97M-V_bond_orders": [0.11, 0.11, 0.11, 0.11, 0.11, 0.11]}], "ωB97M-V_charges_e": {"Zn": 1.58, "H₂O, on average": 0.07}, "most_positive_proton": {"on": "O", "ωB97M-V_charge_e": 0.436, "B3LYP-D4_bond_length_Å": 0.971}, "ωB97M-V_levels_eV": {"highest filled": -12.048, "lowest empty": 0.319}, "ωB97M-V_dipole_D": 6.14, "ωB97M-V_SMD_solvation_energy_kJ_per_mol": -912.2, "CCSD_T1_diagnostic": 0.0096, "B3LYP-D4_zero_point_energy_kJ_per_mol": 382.4, "B3LYP-D4_symmetric_stretch_of_the_bonds_to_the_centre_cm⁻¹": 347, "symmetry_number": 24, "searched": {"relaxations by the learned potential": 264, "constitutions ranked by DFT": 9, "forms that DFT began to relax": 6}, "other_forms": [{"form": "[Zn(H₂O)₅]²⁺", "spin": "singlet", "shape": "trigonal bipyramidal", "donors": {"H₂O": 5}, "free_energy_above_it_with_no_outer_waters_kJ_per_mol": {"ωB97M-V": 15.4, "PBE0-D3(BJ)": 12.4, "r²SCAN-D4": 18.5, "LC-ωPBE-D3(BJ)": 10.0}}], "its_clusters_with_outer_waters": [{"hydrogen_bonds_given_to_the_outer_waters": 12, "hydrogen_bonds_taken_from_them": 5, "ωB97M-V_charge_on_them_e": 0.56, "B3LYP-D4_bonds_to_the_centre_Å": {"H₂O": [2.102, 2.126, 2.15, 2.161, 2.169, 2.171]}, "ωB97M-V_chemical_potential_less_that_with_no_outer_waters_kJ_per_mol": -14.2}, {"hydrogen_bonds_given_to_the_outer_waters": 12, "hydrogen_bonds_taken_from_them": 5, "ωB97M-V_charge_on_them_e": 0.54, "B3LYP-D4_bonds_to_the_centre_Å": {"H₂O": [2.125, 2.137, 2.139, 2.141, 2.162, 2.184]}, "ωB97M-V_chemical_potential_less_that_with_no_outer_waters_kJ_per_mol": -15.3}, {"hydrogen_bonds_given_to_the_outer_waters": 11, "hydrogen_bonds_taken_from_them": 4, "ωB97M-V_charge_on_them_e": 0.56, "B3LYP-D4_bonds_to_the_centre_Å": {"H₂O": [2.119, 2.123, 2.126, 2.138, 2.162, 2.198]}, "ωB97M-V_chemical_potential_less_that_with_no_outer_waters_kJ_per_mol": -17.9}]}, {"species": "SO₃²⁻", "spin": "singlet", "ωB97M-V_most_negative_donor's_charge_e": -1.2, "ωB97M-V_levels_eV": {"highest filled": -7.497, "lowest empty": 1.403}, "ωB97M-V_dipole_D": 2.82, "ωB97M-V_SMD_solvation_energy_kJ_per_mol": -1006.7, "CCSD_T1_diagnostic": 0.023, "B3LYP-D4_zero_point_energy_kJ_per_mol": 24.2, "symmetry_number": 3, "searched": {"relaxations by the learned potential": 176, "constitutions ranked by DFT": 1, "forms that DFT began to relax": 4}, "its_clusters_with_outer_waters": [{"hydrogen_bonds_given_to_the_outer_waters": 0, "hydrogen_bonds_taken_from_them": 9, "ωB97M-V_charge_on_them_e": -0.74, "ωB97M-V_chemical_potential_less_that_with_no_outer_waters_kJ_per_mol": -51.6}, {"hydrogen_bonds_given_to_the_outer_waters": 0, "hydrogen_bonds_taken_from_them": 8, "ωB97M-V_charge_on_them_e": -0.67, "ωB97M-V_chemical_potential_less_that_with_no_outer_waters_kJ_per_mol": -49.1}, {"hydrogen_bonds_given_to_the_outer_waters": 0, "hydrogen_bonds_taken_from_them": 9, "ωB97M-V_charge_on_them_e": -0.72, "ωB97M-V_chemical_potential_less_that_with_no_outer_waters_kJ_per_mol": -54.0}]}, {"species": "[Zn(SO₃)(H₂O)₅]", "spin": "singlet", "coordination_number": 6, "shape": "octahedral", "opposite_each_other": ["H₂O and H₂O", "H₂O and H₂O", "H₂O and O of SO₃"], "bonds_to_the_centre": [{"donor": "O of SO₃", "B3LYP-D4_lengths_Å": [2.042], "ωB97M-V_bond_orders": [0.18]}, {"donor": "H₂O", "B3LYP-D4_lengths_Å": [2.145, 2.146, 2.156, 2.17, 2.17], "ωB97M-V_bond_orders": [0.11, 0.11, 0.1, 0.1, 0.1]}], "ωB97M-V_charges_e": {"Zn": 1.54, "SO₃": -1.59, "H₂O, on average": 0.01}, "most_positive_proton": {"on": "O", "ωB97M-V_charge_e": 0.432, "B3LYP-D4_bond_length_Å": 0.971}, "ωB97M-V_levels_eV": {"highest filled": -8.581, "lowest empty": 0.53}, "ωB97M-V_dipole_D": 20.38, "ωB97M-V_SMD_solvation_energy_kJ_per_mol": -260.2, "CCSD_T1_diagnostic": 0.0137, "B3LYP-D4_zero_point_energy_kJ_per_mol": 350.3, "symmetry_number": 4, "searched": {"relaxations by the learned potential": 220, "constitutions ranked by DFT": 32, "forms that DFT began to relax": 9}, "other_forms": [{"form": "[Zn(SO₃)(H₂O)₄]", "spin": "singlet", "shape": "octahedral", "donors": {"O of SO₃": 2, "H₂O": 4}, "free_energy_above_it_with_no_outer_waters_kJ_per_mol": {"ωB97M-V": -2.0, "PBE0-D3(BJ)": 2.6, "r²SCAN-D4": 4.6, "LC-ωPBE-D3(BJ)": -2.4}}, {"form": "[Zn(SO₃)(H₂O)₃]", "spin": "singlet", "shape": "square pyramidal", "donors": {"O of SO₃": 2, "H₂O": 3}, "free_energy_above_it_with_no_outer_waters_kJ_per_mol": {"ωB97M-V": 4.2, "PBE0-D3(BJ)": 5.5, "r²SCAN-D4": 13.3, "LC-ωPBE-D3(BJ)": -1.0}}], "B3LYP-D4_harmonic_wavenumbers_cm⁻¹": "52i 36 45 71 77 88 96 121 126 128 135 141 153 213 214 256 267 290 300 315 347 402 410 415 419 426 446 454 520 524 547 583 591 618 820 867 923 986 1004 1578 1580 1582 1596 1605 2922 2948 3749 3750 3753 3798 3800 3825 3827 3827", "B3LYP-D4_atoms_Å": "Zn 0.000 0.000 0.000; O 1.026 1.283 -1.212; S 1.799 2.544 -0.693; O 2.757 1.994 0.377; O 0.740 3.357 0.070; O -1.023 -1.468 1.204; O 1.570 -0.060 1.461; O -0.908 1.607 1.093; O -1.738 -0.078 -1.296; O 0.775 -1.706 -1.095; H -0.938 -1.293 2.156; H -1.979 -1.504 1.038; H 2.141 0.707 1.132; H 2.119 -0.856 1.384; H -1.822 1.779 0.816; H -0.361 2.388 0.759; H -1.805 0.714 -1.854; H -1.707 -0.823 -1.919; H 1.569 -1.478 -1.605; H 1.039 -2.450 -0.530", "forms_compared_with_outer_waters": {"about": "Each is from its own search, and as DFT left it. Their free energies are by ωB97M-V and the learned potential's vibrations, and are unsure by about 10 kJ/mol. ", "forms": [{"form": "[Zn(SO₃)(H₂O)₅]", "spin": "singlet", "shape": "octahedral", "donors": {"O of SO₃": 1, "H₂O": 5}, "free_energy_kJ_per_mol": 0}, {"form": "[Zn(SO₃)(H₂O)₄]", "spin": "singlet", "shape": "octahedral", "donors": {"O of SO₃": 2, "H₂O": 4}, "free_energy_kJ_per_mol": 14}]}, "its_clusters_with_outer_waters": [{"hydrogen_bonds_given_to_the_outer_waters": 8, "hydrogen_bonds_taken_from_them": 7, "ωB97M-V_charge_on_them_e": 0.05, "B3LYP-D4_bonds_to_the_centre_Å": {"O of SO₃": [2.114], "H₂O": [2.112, 2.143, 2.163, 2.165, 2.167]}, "ωB97M-V_chemical_potential_less_that_with_no_outer_waters_kJ_per_mol": -23.9}], "the_first_cluster's_B3LYP-D4_atoms_Å": "Zn 0.000 0.000 0.000; O 1.070 1.365 -1.209; S 1.400 2.843 -0.854; O 2.093 2.780 0.507; O -0.003 3.455 -0.576; O -1.017 -1.429 1.177; O 1.416 0.369 1.565; O -1.219 1.569 0.859; O -1.426 -0.183 -1.621; O 1.179 -1.633 -0.788; H -0.985 -1.207 2.145; H -1.963 -1.466 0.919; H 1.816 1.229 1.281; H 2.132 -0.307 1.539; H -2.178 1.546 0.612; H -0.856 2.389 0.425; H -1.672 0.735 -1.899; H -1.074 -0.631 -2.430; H 1.621 -1.323 -1.611; H 0.589 -2.378 -1.076; O -0.484 -3.493 -1.866; H -0.562 -2.908 -2.652; H -1.356 -3.460 -1.442; O -2.061 2.424 -2.108; H -2.110 2.792 -3.002; H -1.306 2.883 -1.660; O -0.739 -0.780 3.789; H -0.729 0.212 3.807; H -1.466 -1.038 4.374; O -0.191 6.057 0.085; H -0.128 5.103 -0.188; H -1.032 6.371 -0.278; O 1.327 3.595 3.058; H 1.547 3.347 2.130; H 0.877 4.469 2.986; O -3.466 -1.192 -0.165; H -4.017 -1.898 -0.533; H -2.812 -0.956 -0.868; O -0.342 -1.474 -3.766; H 0.554 -1.061 -3.721; H -0.676 -1.319 -4.662; O -3.814 1.608 -0.018; H -3.446 1.908 -0.874; H -3.919 0.638 -0.112; O -0.839 1.936 3.555; H -1.074 1.826 2.604; H -0.022 2.488 3.505; O 2.003 -0.293 -3.053; H 1.770 0.486 -2.479; H 2.886 -0.131 -3.415; O 0.000 6.031 2.806; H -0.133 6.074 1.824; H -0.892 5.941 3.175; O 3.038 -1.839 1.236; H 2.462 -1.936 0.442; H 3.932 -1.708 0.887"}], "run_times": ["a search by a learned potential (OrbMol-v2, with a cheap continuum), with single points by B3LYP-D4 in C-PCM water in PySCF, 3 runs (3 to 22 atoms): 18 to 226 s each on 8 vCPUs (AMD EPYC).", "relaxation of the likeliest forms by B3LYP-D4 in C-PCM water, in PySCF, 2 runs (19 to 20 atoms): 412 to 476 s each on 8 vCPUs (AMD EPYC).", "a search by a learned potential (OrbMol-v2, with a cheap continuum), with single points and forces by B3LYP-D4 in C-PCM water in PySCF (19 atoms): 164 s on 8 vCPUs (AMD EPYC).", "relaxation of the likeliest forms by B3LYP-D4 in C-PCM water, in PySCF, 2 runs (3 to 4 atoms): 17 to 356 s each on 4 vCPUs (AMD EPYC).", "vibrations by B3LYP-D4 in C-PCM water, in PySCF, 2 runs (3 to 4 atoms): 5 to 20 s each on 4 vCPUs (AMD EPYC).", "def2-TZVPD single points in PySCF, in four functionals in SMD water, and in ωB97M-V also in C-PCM and a vacuum, 9 runs (3 to 20 atoms): 11 to 660 s each on 4 vCPUs (AMD EPYC, Intel Xeon).", "vibrations by B3LYP-D4 in C-PCM water, in PySCF, 5 runs (14 to 20 atoms): 155 to 574 s each on 16 vCPUs (AMD EPYC, Intel Xeon).", "a search of outer waters by a learned potential (OrbMol-v2, with a cheap continuum), 8 runs (40 to 56 atoms): 334 to 1,363 s each on 32 vCPUs (AMD EPYC, Intel Xeon).", "relaxation with outer waters by B3LYP-D4 in C-PCM water, in PySCF, 8 runs (40 to 56 atoms): 340 to 1,358 s each on 16 vCPUs (AMD EPYC, Intel Xeon).", "vibrations with outer waters by B3LYP-D4 in C-PCM water, in PySCF, 12 runs (40 to 56 atoms): 1,008 to 3,187 s each on 32 vCPUs (AMD EPYC, Intel Xeon).", "def2-TZVPD single points in PySCF, in three functionals in SMD water, 3 runs (55 atoms): 1,024 to 1,275 s each on 16 vCPUs (AMD EPYC, Intel Xeon).", "def2-TZVPD single points in PySCF, in three functionals in SMD water, 3 runs (40 atoms): 898 to 1,031 s each on 8 vCPUs (AMD EPYC).", "a search by a learned potential (OrbMol-v2, with a cheap continuum), with single points and forces by B3LYP-D4 in C-PCM water in PySCF (20 atoms): 623 s on 16 vCPUs (AMD EPYC).", "def2-TZVPD single points in PySCF, in three functionals in SMD water, 2 runs (53 to 56 atoms): 709 to 780 s each on 32 vCPUs (AMD EPYC)."]}